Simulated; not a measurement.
{"formula": "Ca2IrGe2", "space_group": "P4/mbm", "property": "orbital make-up of the electronic states", "method": {"name": "r²SCAN, with Löwdin's projections of the states", "program": "our DFT code", "known_error": "In our tests on 61 crystals, our DFT code and VASP agreed within 0.05 eV on a centre and 1 point on a share nine times in ten, but another choice of orbitals often changes a share by 10 to 60% of itself, and typically moves a centre by 0.1 eV, or by 0.3 for an early metal's d and 0.7 for a metal's p."}, "notes": ["Our DFT code projects the states on free atoms' orbitals, made orthogonal by Löwdin's method, and our own script averages over energy, so counts and shares are approximate.", "A shell's centre is the mean energy of the middle 80% of its filled states, over all its element's atoms, and its marks are the means around their 10% and 90% points. Its count includes its share of the bonds, so a formally empty shell has one too.", "Energies are from the Fermi level, and states are counted down to −12 eV, or −17 for Ge 4s and Ge 4p. A shell may have gaps between its marks, so its centre is a mean and needn't be a level. Weight in a distant band can pull a mark far out, and the centre too.", "Densities of states are of both spins, and are converged to about 5%, except beside narrow peaks and in dips. Those at the Fermi level are averaged over about 0.1 eV, so beside a steep edge they take in its tail.", "The rest of the states lies in shells that aren't named, such as most elements' outer s, or in no orbital, as between the atoms. Most metals' empty p shells aren't projected on, so their neighbours' counts and shares take in part of that weight.", "The empty d shell of Ca is projected on for the shares, and not for the counts.", "The d shell of Ca is wide enough to take in part of the neighbours' states, so its weight at the Fermi level can be too high.", "These states are calculated without spin–orbit coupling, which would split Ir 5d."], "caution": "The crystal's structure or ground state is in some doubt; see the notes after the results.", "values": {"filled_shells": {"Ir 5d": {"electrons_per_atom": 8.3, "centre_eV": -2.23, "lower_mark_eV": -3.9, "upper_mark_eV": -1.0}, "Ge 4s": {"electrons_per_atom": 1.5, "centre_eV": -8.55, "lower_mark_eV": -10.3, "upper_mark_eV": -4.7}, "Ge 4p": {"electrons_per_atom": 3.4, "centre_eV": -2.54, "lower_mark_eV": -5.4, "upper_mark_eV": -0.7}}, "states_at_the_fermi_level_per_eV_per_atom": 0.31, "mean_states_per_eV_per_atom_in_ranges_from_the_fermi_level": {"−1.5 to 0 eV": 0.62, "−0.3 to 0 eV": 0.31, "0 to 0.3 eV": 0.31, "0 to 1.5 eV": 0.37}, "shares_at_the_fermi_level_percent": {"Ge 4p": 33, "Ir 5d": 30, "Ca 3d": 29, "the rest": 8}, "states_at_the_fermi_level_per_eV_per_atom_of_its_element": {"Ca 3d": 0.22, "Ir 5d": 0.48, "Ge 4s": 0.002, "Ge 4p": 0.26}}, "structure": {"cell": {"a": 6.649, "c": 4.587}, "sites": [["Ca", "4g", 0.1773, 0.6773, 0], ["Ir", "2b", 0, 0, 0.5], ["Ge", "4h", 0.3645, 0.8645, 0.5]], "relaxed_in": "r²SCAN", "starting_structure": "a calculated one from the Alexandria database"}, "ground_state": {"method": "r²SCAN", "program": "our DFT code", "energy_above_hull_meV_per_atom": 55, "magnetic_order": "none"}, "notes_on_the_results": {"notes": ["Within 1.5 eV of the Fermi level the density of states, per eV and atom and averaged over about 0.1 eV, is highest (0.90) at −1.15 eV. Within 1.5 eV of the Fermi level it is lowest (0.25) at +0.40 eV.", "The remaining notes are on the crystal's structure and ground state.", "The crystal lies 55 meV per atom above another structure of this formula, one from OQMD in space group C2/m."]}, "run_times": {"this_property": ["Our DFT code, r²SCAN single point with density of states, 2 runs (10 atoms, 288 k-points, 1,400-point k-mesh for the density of states): 23 to 35 s each on 16 vCPUs (Intel Xeon).", "Of these, the runs added for the analysis of the shells (methods run: r²SCAN) used 6.1 vCPU-minutes.", "Of these, the runs added for the analysis of the Fermi level (methods run: r²SCAN) used 9.3 vCPU-minutes.", "A calculation may also rest on runs that weren't added for it."]}}